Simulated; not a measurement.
{"formula": "HfCrAs2", "space_group": "P-3m1", "property": "relaxed structure and formation energy", "method": {"name": "r²SCAN", "program": "dft", "known_error": "On magnetic metals in our tests, it missed measured formation enthalpies by 0.08 eV per atom and volumes by 2% on average. Its competing phases and elements may have used any of our builds. Put on one zero, their energies agreed within 0.13 meV per atom in nine of ten, but about one magnetic run in fifty ended in another state."}, "notes": ["A learned potential took the relaxation's first steps, and DFT finished it. No distortion of lower symmetry was looked for, except any that an order of spins or orbitals brings, so the crystal may be unstable against one.", "The values with spin–orbit coupling rest on a further run, with no atom moved and the spins started along c. All the others leave it out.", "The hull is built from a list of measured and predicted phases of these elements, in the same method. Most of those were relaxed by a learned potential and then loosely by DFT, which in a few left the potential's cell as it was.", "In our tests the cohesive energies of 22 transition metals missed by 0.4 eV per atom on average, and a compound carries its elements' errors in proportion.", "The states at the Fermi level are averaged over about 0.1 eV.", "Our list of phases has no other structure of this formula, so none was compared.", "r²SCAN puts the magnetic metals Cr, Fe and Co too low in energy beside many of their compounds, so one that has been made can seem unstable, most of all where that element is among its competing phases. In our tests, the formation energies of CoSb, Co₂P, Zr₂Co, HfCo₂, FeGe, FeSi and Cr₃Si lay about 0.1 to 0.2 eV per atom above measured ones, but those of Pt's alloys with Cr or Fe (CrPt₃, FePt, FePt₃ and Fe₃Pt) lay about as far below.", "r²SCAN can give a metal moments that are too large, or that the real one lacks, and can choose the wrong order."], "values": {"formation_energy_eV_per_atom": -0.783, "energy_above_hull_meV_per_atom": 0, "cohesive_energy_eV_per_atom": 4.68, "band_gap_eV": 0.0, "states_at_fermi_level_per_eV_per_atom": 0.35, "unenhanced_sommerfeld_coefficient_mJ_per_K2_per_mol_of_atoms": 0.82, "density_g_per_cm3": 8.54, "volume_Å3_per_atom": 18.49, "magnetic_order": "antiferromagnetic", "kind_of_order_is_decided_in_this_method": true, "net_moment_μB_per_formula_unit": 0.0, "formation_energy_with_spin_orbit_eV_per_atom": -0.783, "band_gap_with_spin_orbit_eV": 0.0, "states_at_fermi_level_with_spin_orbit_per_eV_per_atom": 0.35, "dimensions_of_bonding": 3, "is_polar": false, "nearest_neighbours_Å": {"Cr–As": 2.57, "Hf–As": 2.72}, "neighbours": {"Hf": "6 As at 2.72 Å, 2 Cr at 3.11 Å and 6 Hf at 3.71 Å [HfAs₆ octahedron, angles 86 to 94°]", "Cr": "6 As at 2.57 Å and 2 Hf at 3.11 Å [CrAs₆ octahedron]", "As": "3 Cr at 2.57 Å and 3 Hf at 2.72 Å"}, "shortest_distances_of_other_pairs_Å": {"Cr–Cr": 3.71}, "lowest_mixture_of_other_formulas": [{"formula": "CrAs", "space_group": "P6_3/mmc", "share_of_atoms": 0.5, "formation_energy_eV_per_atom": -0.404, "structure_is_from": "the Materials Project"}, {"formula": "HfAs", "space_group": "P6_3/mmc", "share_of_atoms": 0.5, "formation_energy_eV_per_atom": -1.151, "structure_is_from": "the Materials Project"}], "energy_above_that_mixture_meV_per_atom": -5}, "structure": {"cell": {"a": 3.708, "c": 6.211}, "sites": [["Hf", "1a", 0, 0, 0], ["Cr", "1b", 0, 0, 0.5], ["As", "2d", "1/3", "2/3", 0.2709]], "relaxed_in": "r²SCAN", "before_relaxation": {"source": "a guess, made by putting other elements into another crystal's structure, and relaxing or resizing it with learned potentials", "space_group": "P-3m1", "cell": {"a": 3.734, "c": 6.152}, "sites": [["Hf", "1a", 0, 0, 0], ["Cr", "1b", 0, 0, 0.5], ["As", "2d", "1/3", "2/3", 0.2671]]}}, "notes_on_the_results": {"notes": ["Through its 6 As, Hf shares faces with 2 Cr, edges with 6 Hf, and corners with 12 Cr. Through its 6 As, Cr shares faces with 2 Hf, edges with 6 Cr, and corners with 12 Hf.", "The formation energy is relative to hcp Hf, antiferromagnetic bcc Cr and black As (not its usual form).", "The relaxed crystal is itself among the listed phases, one built by analogy with a form of TiCrAs₂."]}, "run_times": {"relaxation_and_ground_state": ["The learned potential PET-OMat, first guess at the structure, which DFT may not use (4 atoms): 7 s on 4 vCPUs (Intel Xeon).", "r²SCAN single point, 6 runs (spin-polarised): from 8 s (4 atoms, 144 k-points) to 18 s (8 atoms, 432 k-points, light settings) on 4 vCPUs (AMD EPYC), summing to 72 s.", "r²SCAN single point, 5 runs (spin-polarised): from 10 s (8 atoms, 378 k-points, light settings) to 34 s (16 atoms, 252 k-points, light settings) on 16 vCPUs (AMD EPYC), summing to 2.0 min.", "r²SCAN relaxation (4 atoms, 600 k-points, spin-polarised, 5 steps): 13 s on 4 vCPUs (AMD EPYC).", "r²SCAN relaxation, 4 runs (spin-polarised): from 13 s (8 atoms, 300 k-points, 5 steps) to 30 s (4 atoms, 3,600 k-points, 6 steps) on 16 vCPUs (AMD EPYC), summing to 86 s.", "r²SCAN single point with band energies (8 atoms, 1,800 k-points, bands at 184 k-points, spin-polarised): 39 s on 16 vCPUs (AMD EPYC).", "r²SCAN single point with density of states (8 atoms, 144 k-points, 1,152-point k-mesh for the density of states, spin-polarised): 14 s on 16 vCPUs (AMD EPYC).", "r²SCAN+SOC single point with density of states (8 atoms, 144 k-points, 1,152-point k-mesh for the density of states): 30 s on 16 vCPUs (AMD EPYC).", "Together these used 83 vCPU-minutes."]}}